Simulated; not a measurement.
{"formula": "TlPbI2Cl", "space_group": "Cmcm", "property": "Bader charges", "method": {"name": "r²SCAN+rVV10, with Bader's analysis of the density", "program": "our DFT code", "known_error": "In our tests on over 100 crystals, our DFT code's and VASP's mean charges of an element differed by 0.01 e in the median, and by about 0.3 e at most, in perchlorates, where our DFT code's match a calculation with all the electrons."}, "notes": ["A Bader charge is not an oxidation state: in a salt it's usually smaller, and in an alloy it also counts how the atoms share the space.", "Our own script averages the atoms' charges, and gives any maximum of the density on a bond between two like atoms of a non-metal or metalloid to those atoms.", "The values leave out spin–orbit coupling.", "The remaining notes are on the crystal's structure and ground state.", "Without spin–orbit coupling, the gap in r²SCAN+rVV10 of a halide of Tl or Pb is typically about 10% too narrow.", "With spin–orbit coupling a gap in r²SCAN+rVV10 is usually too narrow, so it needn't be nearer the real one than the gap without."], "values": {"mean_charges_e": {"Tl": 0.67, "Pb": 1.12, "I": -0.54, "Cl": -0.71}, "mean_basin_volumes_Å3": {"Tl": 31.6, "Pb": 26.0, "I": 46.7, "Cl": 34.1}}, "structure": {"cell": {"a": 4.591, "b": 14.949, "c": 10.789}, "sites": [["Tl", "4c", 0, 0.2779, 0.25], ["Pb", "4a", 0, 0, 0], ["I", "8f", 0, 0.3561, 0.5609], ["Cl", "4c", 0, 0.9268, 0.25]], "relaxed_in": "r²SCAN+rVV10", "starting_structure": "a calculated one from the Alexandria database"}, "ground_state": {"method": "r²SCAN+rVV10", "program": "our DFT code", "energy_above_hull_meV_per_atom": 16, "magnetic_order": "none"}, "run_times": {"this_property": ["Our DFT code, r²SCAN+rVV10 single point with Bader charges (10 atoms, 120 k-points): 38 s on 4 vCPUs (Intel Xeon)."]}}